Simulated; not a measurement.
{"series": "recombinative desorption, as the site changes (reaction: H* + H* → H₂(g); crystal: Si; face: (001)-2×1; cover of the other sites: H; site's atoms: Ge and Ge)", "what_changes": "the site", "about": "These values are gathered from the members' own records, and the series may have further members that aren't given here. A pair of members is compared in the methods that have both. The methods disagree on it if two put it in opposite orders, each by more than any stated margin, and it's otherwise too close to tell if one is within that margin. Signs are counted likewise. A percentage is null where the mean size is within the margin. Agreement between methods doesn't show that they're right.", "quantities": [{"quantity": "the barrier from the lowest earlier minimum on the surface to the saddle, in eV", "methods_and_checks": [{"for": ["at facing atoms of two dimer rows (Ge–H and Ge–H)", "at the two atoms of one dimer (Ge–H and Ge–H)", "with both atoms from the first of two neighbouring top atoms that aren't dimerised (GeH–H and GeH–H)", "with one atom from each of two neighbouring top atoms that aren't dimerised (GeH–H and GeH–H)"], "about": "Plane-wave PAW DFT on slabs in the DFT code, with no zero-point terms. A learned potential proposed the structures, r²SCAN+rVV10 converged them, and any other method is a single point on those. This sort of step missed our check against measurements. Against 6 measured barriers to the desorption of H₂ from Si, Ge and diamond, and of HCl and HBr from Ge, with zero-point terms added and the lowest of our mechanisms for each, r²SCAN+rVV10 was off by 0.33 eV on average (15% of their mean size), and too high in 4. On the same structures the error was 0.34 eV (15%) in HSE06-D3(BJ), 0.43 eV (19%) in rev-vdW-DF2, 0.49 eV (21%) in RPBE. Of 8 differences over 0.3 eV between those cases, r²SCAN+rVV10 had the right sign in 8, and was off by 0.63 eV (39%) on average. Most of the references rest on desorption peaks with an assumed prefactor, and are uncertain by about 15%. The largest misses, on diamond, are each for one mechanism. RPBE has no dispersion term, so can put a state that dispersion binds, as it does a large adsorbed molecule, far too high. The methods' agreement is therefore also counted without it. A value “on a cluster” is a hybrid's on the slab, corrected to the named method on a cluster that is cut from it, and so isn't independent of that hybrid's."}, {"for": ["at neighbouring atoms of two dimers in one row (Ge–H and Ge–H)"], "about": "Plane-wave PAW DFT on slabs in the DFT code, with no zero-point terms. A learned potential proposed the structures, r²SCAN+rVV10 converged them, and any other method is a single point on those. This sort of step missed our check against measurements. Against 6 measured barriers to the desorption of H₂ from Si, Ge and diamond, and of HCl and HBr from Ge, with zero-point terms added and the lowest of our mechanisms for each, r²SCAN+rVV10 was off by 0.33 eV on average (15% of their mean size), and too high in 4. On the same structures the error was 0.34 eV (15%) in HSE06-D3(BJ), 0.43 eV (19%) in rev-vdW-DF2, 0.49 eV (21%) in RPBE. Of 8 differences over 0.3 eV between those cases, r²SCAN+rVV10 had the right sign in 8, and was off by 0.63 eV (39%) on average. Most of the references rest on desorption peaks with an assumed prefactor, and are uncertain by about 15%. The largest misses, on diamond, are each for one mechanism. RPBE has no dispersion term, so can put a state that dispersion binds, as it does a large adsorbed molecule, far too high. The methods' agreement is therefore also counted without it."}], "members": [{"member": "at facing atoms of two dimer rows (Ge–H and Ge–H)", "note": "Its own record lists a doubt.", "r²SCAN+rVV10": 2.06, "HSE06-D3(BJ)": 2.12, "rev-vdW-DF2": 1.75, "RPBE": 1.82, "ωB97M-V on a cluster": 2.68}, {"member": "at neighbouring atoms of two dimers in one row (Ge–H and Ge–H)", "r²SCAN+rVV10": 1.69, "HSE06-D3(BJ)": 1.73, "rev-vdW-DF2": 1.37, "RPBE": 1.41}, {"member": "at the two atoms of one dimer (Ge–H and Ge–H)", "r²SCAN+rVV10": 2.28, "CCSD(T) on a cluster": 2.55, "HSE06-D3(BJ)": 2.3, "rev-vdW-DF2": 2.04, "RPBE": 2.08, "ωB97M-V": 2.6}, {"member": "with both atoms from the first of two neighbouring top atoms that aren't dimerised (GeH–H and GeH–H)", "note": "Its own record lists a doubt.", "r²SCAN+rVV10": 1.67, "CCSD(T) on a cluster": 1.8, "HSE06-D3(BJ)": 1.73, "rev-vdW-DF2": 1.53, "RPBE": 1.59, "ωB97M-V": 1.8}, {"member": "with one atom from each of two neighbouring top atoms that aren't dimerised (GeH–H and GeH–H)", "r²SCAN+rVV10": 2.15, "HSE06-D3(BJ)": 2.17, "rev-vdW-DF2": 2.0, "RPBE": 1.96}], "agreement": {"margin": 0.03, "all methods but RPBE and ωB97M-V on a cluster and CCSD(T) on a cluster": {"on_each_member's_sign": {"agree": 5, "disagree": 0}, "on_each_pair's_order": {"agree": 9, "disagree": 0, "too_close_to_tell": 1}}, "all methods": {"on_each_member's_sign": {"agree": 5, "disagree": 0}, "on_each_pair's_order": {"agree": 9, "disagree": 0, "too_close_to_tell": 1}}, "HSE06-D3(BJ) against r²SCAN+rVV10": {"on_each_member's_sign": {"agree": 5, "disagree": 0}, "on_each_pair's_order": {"agree": 9, "disagree": 0, "too_close_to_tell": 1}, "mean_difference": 0.04, "mean_absolute_difference_as_percent_of_the_mean_size": 2.0, "mean_absolute_difference_in_changes_between_members_as_percent_of_their_mean_size": 7.1}, "rev-vdW-DF2 against r²SCAN+rVV10": {"on_each_member's_sign": {"agree": 5, "disagree": 0}, "on_each_pair's_order": {"agree": 9, "disagree": 0, "too_close_to_tell": 1}, "mean_difference": -0.232, "mean_absolute_difference_as_percent_of_the_mean_size": 11.8, "mean_absolute_difference_in_changes_between_members_as_percent_of_their_mean_size": 31.0}, "ωB97M-V against r²SCAN+rVV10": {"on_each_member's_sign": {"agree": 2, "disagree": 0}, "on_each_pair's_order": {"agree": 1, "disagree": 0}, "mean_difference": 0.225, "mean_absolute_difference_as_percent_of_the_mean_size": 11.4, "mean_absolute_difference_in_changes_between_members_as_percent_of_their_mean_size": 31.1}, "RPBE against r²SCAN+rVV10": {"on_each_member's_sign": {"agree": 5, "disagree": 0}, "on_each_pair's_order": {"agree": 9, "disagree": 0, "too_close_to_tell": 1}, "mean_difference": -0.198, "mean_absolute_difference_as_percent_of_the_mean_size": 10.1, "mean_absolute_difference_in_changes_between_members_as_percent_of_their_mean_size": 26.8}, "CCSD(T) on a cluster against r²SCAN+rVV10": {"on_each_member's_sign": {"agree": 2, "disagree": 0}, "on_each_pair's_order": {"agree": 1, "disagree": 0}, "mean_difference": 0.2, "mean_absolute_difference_as_percent_of_the_mean_size": 10.1, "mean_absolute_difference_in_changes_between_members_as_percent_of_their_mean_size": 23.0}}}, {"quantity": "the largest rise on the whole way from the reactants to the products, any desorption included, in eV", "methods_and_checks": [{"for": ["at facing atoms of two dimer rows (Ge–H and Ge–H)", "at the two atoms of one dimer (Ge–H and Ge–H)", "with both atoms from the first of two neighbouring top atoms that aren't dimerised (GeH–H and GeH–H)", "with one atom from each of two neighbouring top atoms that aren't dimerised (GeH–H and GeH–H)"], "about": "Plane-wave PAW DFT on slabs in the DFT code, with no zero-point terms. A learned potential proposed the structures, r²SCAN+rVV10 converged them, and any other method is a single point on those. This sort of step missed our check against measurements. Against 6 measured barriers to the desorption of H₂ from Si, Ge and diamond, and of HCl and HBr from Ge, with zero-point terms added and the lowest of our mechanisms for each, r²SCAN+rVV10 was off by 0.33 eV on average (15% of their mean size), and too high in 4. On the same structures the error was 0.34 eV (15%) in HSE06-D3(BJ), 0.43 eV (19%) in rev-vdW-DF2, 0.49 eV (21%) in RPBE. Of 8 differences over 0.3 eV between those cases, r²SCAN+rVV10 had the right sign in 8, and was off by 0.63 eV (39%) on average. Most of the references rest on desorption peaks with an assumed prefactor, and are uncertain by about 15%. The largest misses, on diamond, are each for one mechanism. RPBE has no dispersion term, so can put a state that dispersion binds, as it does a large adsorbed molecule, far too high. The methods' agreement is therefore also counted without it. A value “on a cluster” is a hybrid's on the slab, corrected to the named method on a cluster that is cut from it, and so isn't independent of that hybrid's."}, {"for": ["at neighbouring atoms of two dimers in one row (Ge–H and Ge–H)"], "about": "Plane-wave PAW DFT on slabs in the DFT code, with no zero-point terms. A learned potential proposed the structures, r²SCAN+rVV10 converged them, and any other method is a single point on those. This sort of step missed our check against measurements. Against 6 measured barriers to the desorption of H₂ from Si, Ge and diamond, and of HCl and HBr from Ge, with zero-point terms added and the lowest of our mechanisms for each, r²SCAN+rVV10 was off by 0.33 eV on average (15% of their mean size), and too high in 4. On the same structures the error was 0.34 eV (15%) in HSE06-D3(BJ), 0.43 eV (19%) in rev-vdW-DF2, 0.49 eV (21%) in RPBE. Of 8 differences over 0.3 eV between those cases, r²SCAN+rVV10 had the right sign in 8, and was off by 0.63 eV (39%) on average. Most of the references rest on desorption peaks with an assumed prefactor, and are uncertain by about 15%. The largest misses, on diamond, are each for one mechanism. RPBE has no dispersion term, so can put a state that dispersion binds, as it does a large adsorbed molecule, far too high. The methods' agreement is therefore also counted without it."}], "members": [{"member": "at facing atoms of two dimer rows (Ge–H and Ge–H)", "note": "Its own record lists a doubt.", "r²SCAN+rVV10": 2.06, "HSE06-D3(BJ)": 2.12, "rev-vdW-DF2": 1.75, "RPBE": 1.82, "ωB97M-V on a cluster": 2.68}, {"member": "at neighbouring atoms of two dimers in one row (Ge–H and Ge–H)", "r²SCAN+rVV10": 1.72, "HSE06-D3(BJ)": 1.77, "rev-vdW-DF2": 1.54, "RPBE": 1.43}, {"member": "at the two atoms of one dimer (Ge–H and Ge–H)", "r²SCAN+rVV10": 2.28, "CCSD(T) on a cluster": 2.55, "HSE06-D3(BJ)": 2.3, "rev-vdW-DF2": 2.04, "RPBE": 2.08, "ωB97M-V": 2.6}, {"member": "with both atoms from the first of two neighbouring top atoms that aren't dimerised (GeH–H and GeH–H)", "note": "Its own record lists a doubt.", "r²SCAN+rVV10": 1.67, "CCSD(T) on a cluster": 1.8, "HSE06-D3(BJ)": 1.73, "rev-vdW-DF2": 1.53, "RPBE": 1.59, "ωB97M-V": 1.8}, {"member": "with one atom from each of two neighbouring top atoms that aren't dimerised (GeH–H and GeH–H)", "r²SCAN+rVV10": 2.15, "HSE06-D3(BJ)": 2.17, "rev-vdW-DF2": 2.0, "RPBE": 1.96}], "agreement": {"margin": 0.03, "all methods but RPBE and ωB97M-V on a cluster and CCSD(T) on a cluster": {"on_each_member's_sign": {"agree": 5, "disagree": 0}, "on_each_pair's_order": {"agree": 9, "disagree": 0, "too_close_to_tell": 1}}, "all methods": {"on_each_member's_sign": {"agree": 5, "disagree": 0}, "on_each_pair's_order": {"agree": 9, "disagree": 1}}, "HSE06-D3(BJ) against r²SCAN+rVV10": {"on_each_member's_sign": {"agree": 5, "disagree": 0}, "on_each_pair's_order": {"agree": 10, "disagree": 0}, "mean_difference": 0.042, "mean_absolute_difference_as_percent_of_the_mean_size": 2.1, "mean_absolute_difference_in_changes_between_members_as_percent_of_their_mean_size": 7.3}, "rev-vdW-DF2 against r²SCAN+rVV10": {"on_each_member's_sign": {"agree": 5, "disagree": 0}, "on_each_pair's_order": {"agree": 9, "disagree": 0, "too_close_to_tell": 1}, "mean_difference": -0.204, "mean_absolute_difference_as_percent_of_the_mean_size": 10.3, "mean_absolute_difference_in_changes_between_members_as_percent_of_their_mean_size": 26.1}, "ωB97M-V against r²SCAN+rVV10": {"on_each_member's_sign": {"agree": 2, "disagree": 0}, "on_each_pair's_order": {"agree": 1, "disagree": 0}, "mean_difference": 0.225, "mean_absolute_difference_as_percent_of_the_mean_size": 11.4, "mean_absolute_difference_in_changes_between_members_as_percent_of_their_mean_size": 31.1}, "RPBE against r²SCAN+rVV10": {"on_each_member's_sign": {"agree": 5, "disagree": 0}, "on_each_pair's_order": {"agree": 9, "disagree": 1}, "mean_difference": -0.2, "mean_absolute_difference_as_percent_of_the_mean_size": 10.1, "mean_absolute_difference_in_changes_between_members_as_percent_of_their_mean_size": 28.5}, "CCSD(T) on a cluster against r²SCAN+rVV10": {"on_each_member's_sign": {"agree": 2, "disagree": 0}, "on_each_pair's_order": {"agree": 1, "disagree": 0}, "mean_difference": 0.2, "mean_absolute_difference_as_percent_of_the_mean_size": 10.1, "mean_absolute_difference_in_changes_between_members_as_percent_of_their_mean_size": 23.0}}}, {"quantity": "the reaction energy, in eV", "methods_and_checks": [{"for": ["at facing atoms of two dimer rows (Ge–H and Ge–H)", "at the two atoms of one dimer (Ge–H and Ge–H)", "with both atoms from the first of two neighbouring top atoms that aren't dimerised (GeH–H and GeH–H)", "with one atom from each of two neighbouring top atoms that aren't dimerised (GeH–H and GeH–H)"], "about": "Plane-wave PAW DFT on slabs in the DFT code, with no zero-point terms. A learned potential proposed the structures, r²SCAN+rVV10 converged them, and any other method is a single point on those. This sort of step missed our check against measurements. Against 6 measured barriers to the desorption of H₂ from Si, Ge and diamond, and of HCl and HBr from Ge, with zero-point terms added and the lowest of our mechanisms for each, r²SCAN+rVV10 was off by 0.33 eV on average (15% of their mean size), and too high in 4. On the same structures the error was 0.34 eV (15%) in HSE06-D3(BJ), 0.43 eV (19%) in rev-vdW-DF2, 0.49 eV (21%) in RPBE. Of 8 differences over 0.3 eV between those cases, r²SCAN+rVV10 had the right sign in 8, and was off by 0.63 eV (39%) on average. Most of the references rest on desorption peaks with an assumed prefactor, and are uncertain by about 15%. The largest misses, on diamond, are each for one mechanism. RPBE has no dispersion term, so can put a state that dispersion binds, as it does a large adsorbed molecule, far too high. The methods' agreement is therefore also counted without it. A value “on a cluster” is a hybrid's on the slab, corrected to the named method on a cluster that is cut from it, and so isn't independent of that hybrid's."}, {"for": ["at neighbouring atoms of two dimers in one row (Ge–H and Ge–H)"], "about": "Plane-wave PAW DFT on slabs in the DFT code, with no zero-point terms. A learned potential proposed the structures, r²SCAN+rVV10 converged them, and any other method is a single point on those. This sort of step missed our check against measurements. Against 6 measured barriers to the desorption of H₂ from Si, Ge and diamond, and of HCl and HBr from Ge, with zero-point terms added and the lowest of our mechanisms for each, r²SCAN+rVV10 was off by 0.33 eV on average (15% of their mean size), and too high in 4. On the same structures the error was 0.34 eV (15%) in HSE06-D3(BJ), 0.43 eV (19%) in rev-vdW-DF2, 0.49 eV (21%) in RPBE. Of 8 differences over 0.3 eV between those cases, r²SCAN+rVV10 had the right sign in 8, and was off by 0.63 eV (39%) on average. Most of the references rest on desorption peaks with an assumed prefactor, and are uncertain by about 15%. The largest misses, on diamond, are each for one mechanism. RPBE has no dispersion term, so can put a state that dispersion binds, as it does a large adsorbed molecule, far too high. The methods' agreement is therefore also counted without it."}], "members": [{"member": "at facing atoms of two dimer rows (Ge–H and Ge–H)", "note": "Its own record lists a doubt.", "r²SCAN+rVV10": 1.77, "HSE06-D3(BJ)": 1.82, "rev-vdW-DF2": 1.64, "RPBE": 1.47}, {"member": "at neighbouring atoms of two dimers in one row (Ge–H and Ge–H)", "r²SCAN+rVV10": 1.72, "HSE06-D3(BJ)": 1.77, "rev-vdW-DF2": 1.54, "RPBE": 1.39}, {"member": "at the two atoms of one dimer (Ge–H and Ge–H)", "r²SCAN+rVV10": 1.54, "CCSD(T) on a cluster": 1.6, "HSE06-D3(BJ)": 1.54, "rev-vdW-DF2": 1.17, "RPBE": 1.03, "ωB97M-V": 1.69}, {"member": "with both atoms from the first of two neighbouring top atoms that aren't dimerised (GeH–H and GeH–H)", "note": "Its own record lists a doubt.", "r²SCAN+rVV10": 0.95, "CCSD(T) on a cluster": 1.17, "HSE06-D3(BJ)": 0.98, "rev-vdW-DF2": 0.67, "RPBE": 0.48, "ωB97M-V": 1.13}, {"member": "with one atom from each of two neighbouring top atoms that aren't dimerised (GeH–H and GeH–H)", "r²SCAN+rVV10": -0.08, "CCSD(T) on a cluster": -0.07, "HSE06-D3(BJ)": -0.05, "rev-vdW-DF2": -0.15, "RPBE": -0.37, "ωB97M-V on a cluster": -0.02}], "agreement": {"margin": 0.03, "all methods but RPBE and CCSD(T) on a cluster and ωB97M-V on a cluster": {"on_each_member's_sign": {"agree": 5, "disagree": 0}, "on_each_pair's_order": {"agree": 10, "disagree": 0}}, "all methods": {"on_each_member's_sign": {"agree": 4, "disagree": 0, "too_close_to_tell": 1}, "on_each_pair's_order": {"agree": 10, "disagree": 0}}, "HSE06-D3(BJ) against r²SCAN+rVV10": {"on_each_member's_sign": {"agree": 5, "disagree": 0}, "on_each_pair's_order": {"agree": 10, "disagree": 0}, "mean_difference": 0.032, "mean_absolute_difference_as_percent_of_the_mean_size": 2.6, "mean_absolute_difference_in_changes_between_members_as_percent_of_their_mean_size": 2.7}, "rev-vdW-DF2 against r²SCAN+rVV10": {"on_each_member's_sign": {"agree": 5, "disagree": 0}, "on_each_pair's_order": {"agree": 10, "disagree": 0}, "mean_difference": -0.206, "mean_absolute_difference_as_percent_of_the_mean_size": 17.0, "mean_absolute_difference_in_changes_between_members_as_percent_of_their_mean_size": 16.8}, "ωB97M-V against r²SCAN+rVV10": {"on_each_member's_sign": {"agree": 2, "disagree": 0}, "on_each_pair's_order": {"agree": 1, "disagree": 0}, "mean_difference": 0.165, "mean_absolute_difference_as_percent_of_the_mean_size": 13.3, "mean_absolute_difference_in_changes_between_members_as_percent_of_their_mean_size": 5.1}, "RPBE against r²SCAN+rVV10": {"on_each_member's_sign": {"agree": 5, "disagree": 0}, "on_each_pair's_order": {"agree": 10, "disagree": 0}, "mean_difference": -0.38, "mean_absolute_difference_as_percent_of_the_mean_size": 31.4, "mean_absolute_difference_in_changes_between_members_as_percent_of_their_mean_size": 13.6}, "CCSD(T) on a cluster against r²SCAN+rVV10": {"on_each_member's_sign": {"agree": 3, "disagree": 0}, "on_each_pair's_order": {"agree": 3, "disagree": 0}, "mean_difference": 0.0967, "mean_absolute_difference_as_percent_of_the_mean_size": 11.3, "mean_absolute_difference_in_changes_between_members_as_percent_of_their_mean_size": 13.0}}}]}